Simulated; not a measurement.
{"formula": "Li6GeI8", "space_group": "Fm-3m", "property": "electric field gradients and quadrupole couplings", "method": {"name": "r²SCAN+rVV10", "program": "dft", "known_error": "In our tests on 74 crystals, 83 quadrupole couplings of various elements lay typically 10% from the measured ones, and within 25% four times in five, though small ones can be far off."}, "notes": ["The gradients are for atoms at rest. Vzz is the tensor's principal value of largest size. A coupling is the size of eQVzz/h, for the isotope's tabulated quadrupole moment Q (Stone, IAEA, INDC(NDS)-0833, 2021). A site's number counts its element's sites in the structure's order.", "Spin–orbit coupling is left out, which can move the gradients at and beside I. In our tests it moved some heavy elements' by next to nothing, and Bi's in Bi₂Se₃ by over half.", "The remaining notes are on the crystal's structure and ground state.", "The gap of a halide in r²SCAN+rVV10 is typically 25 to 35% too narrow, by our tests."], "values": {"sites": {"Li": {"Vzz_1e21_V_per_m2": 0.0}, "Ge": {"Vzz_1e21_V_per_m2": 0.0}, "I1": {"Vzz_1e21_V_per_m2": 0.0}, "I2": {"Vzz_1e21_V_per_m2": 11.8, "asymmetry": 0.0, "Vzz_axis": "along ⟨100⟩ (towards a neighbouring Ge)", "isotope": "127I", "quadrupole_coupling_size_MHz": 196, "highest_NQR_line_MHz": 58.7}}}, "structure": {"cell": {"a": 11.95}, "sites": [["Li", "24d", 0, 0.25, 0.25], ["Ge", "4a", 0, 0, 0], ["I", "8c", 0.25, 0.25, 0.25], ["I", "24e", 0.2504, 0, 0]], "relaxed_in": "r²SCAN+rVV10", "starting_structure": "a calculated one from the Alexandria database"}, "ground_state": {"method": "r²SCAN+rVV10", "program": "dft", "energy_above_hull_meV_per_atom": 1, "magnetic_order": "none"}, "notes_on_the_results": {"notes": ["By Löwdin's projections, I2's p orbital along the axis of Vzz holds 1.72 electrons, and the two across it 1.89 each on average. These counts move charge from anions to cations, so they compare only between sites with like neighbours, and to about 0.03 electron. In our tests an imbalance of under 0.2 electron followed the gradient poorly.", "At Li, Vzz is under 0.005 in size, and is counted as zero."]}, "run_times": {"this_property": ["r²SCAN+rVV10 single point with electric field gradients (15 atoms, 5×5×5 k-mesh): 29 s on 4 vCPUs (Intel Xeon).", "r²SCAN+rVV10 single point (15 atoms, 5×5×5 k-mesh): 40 s on 4 vCPUs (Intel Xeon).", "Together these used 4.6 vCPU-minutes."]}}